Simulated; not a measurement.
{"formula": "V2Pt9Zn", "space_group": "P4/mmm", "property": "magnetic ground state among collinear orders", "method": {"name": "r²SCAN", "program": "dft", "known_error": "On metals of V to Ni other than oxides and halides in our tests, it told rightly whether a magnet has a net moment or is an antiferromagnet in 82 of 96, made strong magnets' net moments 14% too large on average, and gave moments to 13 of 22 that have no magnetic order. Its competing phases and elements may have used any of our builds. Put on one zero, their energies agreed within 0.13 meV per atom in nine of ten, but about one magnetic run in fifty ended in another state."}, "notes": ["The moments are spins alone, and a site's is that within a sphere whose radius is about 0.4 of its atom's shortest bond.", "A label such as Pt3 counts that element's sites, in the structure's order.", "The values with spin–orbit coupling rest on a further run, with no atom moved and the spins started along c. All the others leave it out.", "Plain r²SCAN's moments in the antiferromagnetic metals that we tested were about right where the measured ones are large, but 1 to 2 μB too high where those are about 2 μB or less. Plain r²SCAN also gives moments, small or large, to many metals that have no magnetic order."], "caution": "Some of these results are doubtful; see the notes after them.", "values": {"magnetic_order": "antiferromagnetic", "kind_of_order_is_decided_in_this_method": true, "net_moment_μB_per_formula_unit": 0.0, "site_moments_μB": {"V": [1.39, -1.39], "Pt3": [0.04, -0.04], "Pt4": [0.03, -0.03]}, "with_spin_orbit": {"sizes_of_spin_moments_μB": {"V": 1.36}}, "without_it_on_the_same_k_points": {"sizes_of_spin_moments_μB": {"V": 1.36}}, "list_of_orders": [{"order": "the ground state's order (spins opposed in none of the V–V pairs at 3.89 Å, all at 4.03 Å and all at 7.68 Å)", "energy_meV_per_magnetic_atom": -13.3}, {"order": "spins opposed in none of the V–V pairs at 3.89 Å, all at 4.03 Å and none at 7.68 Å", "energy_meV_per_magnetic_atom": -8.1}, {"order": "spins opposed in none of the V–V pairs at 3.89 Å, none at 4.03 Å and all at 7.68 Å", "energy_meV_per_magnetic_atom": -2.4}, {"order": "parallel spins", "energy_meV_per_magnetic_atom": 0}, {"order": "spins opposed in all of the V–V pairs at 3.89 Å, all at 4.03 Å and all at 7.68 Å", "energy_meV_per_magnetic_atom": 27}]}, "structure": {"cell": {"a": 3.888, "c": 11.707}, "sites": [["V", "2g", 0, 0, 0.3278], ["Pt", "1c", 0.5, 0.5, 0], ["Pt", "2e", 0, 0.5, 0.5], ["Pt", "2h", 0.5, 0.5, 0.3344], ["Pt", "4i", 0, 0.5, 0.17], ["Zn", "1a", 0, 0, 0]], "relaxed_in": "r²SCAN", "starting_structure": "a calculated one from the Alexandria database"}, "ground_state": {"method": "r²SCAN", "program": "dft", "energy_above_hull_meV_per_atom": 0}, "notes_on_the_results": {"notes": ["By their coarse meshes of k-points, the list's energies can be several meV off.", "Spins are parallel out to 3.89 Å, and opposed in all of the V–V pairs at 4.03 Å and in none at 5.50 Å. The spins form alternating (001) layers, 4.0 to 7.7 Å apart.", "This is the lowest state found from 13 collinear starts. The list's distances and energies, per V, are from rougher runs with fewer k-points, on the structure relaxed from parallel spins. With the full k-points, and relaxed only where that promised a gain, this state lies 14.3 meV per V below parallel spins. Relaxing this order promised next to no gain, so its structure is the one to which the parallel start relaxed. The list leaves out further states, from +32 up."]}}